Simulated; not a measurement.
{"formula": "Rb2CuAsCl6", "space_group": "Fm-3m", "property": "band gap", "method": {"name": "HSE06, without phonons or spin–orbit coupling, but for the values that name the coupling", "program": "dft", "known_error": "In our tests on 80 compounds of Cu or Ag, HSE06 missed the measured gap by 0.35 eV on average, and was usually too narrow."}, "notes": ["HSE06's band edges were sought on its k-mesh, at points where the ground state's bands lie at or near their edges, and where its own levels pointed to a narrower gap. So a place that symmetry doesn't fix is usually taken from those bands, and is only rough.", "Coordinates of k are in the reciprocal axes of the conventional cell.", "The remaining notes are on the crystal's structure and ground state.", "r²SCAN binds monovalent Cu in halides too weakly against divalent Cu and the metal, by 0.3 to 0.5 eV for each Cu atom in our tests against measurement. So it makes the real CuCl, CuBr and CuI unstable, and halides with less Cu too stable."], "values": {"band_gap_eV": 1.46, "gap_type": "indirect", "valence_top_at": "X", "conduction_bottom_at": "L", "least_direct_gap_eV": 2.74, "least_direct_gap_at": "near k = (0.69, 0.5, 0.31)", "band_gap_with_spin_orbit_eV": 1.45}, "structure": {"cell": {"a": 9.939}, "sites": [["Rb", "8c", 0.25, 0.25, 0.25], ["As", "4a", 0, 0, 0], ["Cu", "4b", 0.5, 0.5, 0.5], ["Cl", "24e", 0.2525, 0, 0]], "relaxed_in": "r²SCAN+rVV10", "starting_structure": "a guess, made by putting other elements into a known structure and scaling its cell"}, "ground_state": {"method": "r²SCAN+rVV10", "program": "dft", "energy_above_hull_meV_per_atom": 18, "band_gap_eV": 0.63, "magnetic_order": "none"}, "notes_on_the_results": {"notes": ["The gap with spin–orbit coupling is HSE06's, less the 0.01 eV that the coupling takes from the gap in r²SCAN on this structure."]}, "run_times": {"this_property": ["HSE06 single point with band energies (10 atoms, 4×4×4 k-mesh, bands at 1 k-point): 25 s on 16 vCPUs (Intel Xeon).", "r²SCAN single point, 2 runs (10 atoms): 7 s (6×6×6 k-mesh) and 9 s (4×4×4 k-mesh) on 4 vCPUs (Intel Xeon).", "r²SCAN single point with band energies, 3 runs (10 atoms, 5×5×5 k-mesh): from 8 s (bands at 14 k-points) to 14 s (bands at 15 k-points) on 4 vCPUs (Intel Xeon), summing to 32 s.", "r²SCAN+SOC single point with band energies (10 atoms, 4×4×4 k-mesh, with a search for the band edges over many further k-points): 14 s on 16 vCPUs (Intel Xeon).", "Together these used 14 vCPU-minutes.", "Of these, the runs added for a study of the band edges with spin–orbit coupling (methods run: r²SCAN, r²SCAN+SOC) used 6.9 vCPU-minutes.", "A calculation may also rest on runs that weren't added for it."]}}